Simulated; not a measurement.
{"formula": "Y2NiIr", "space_group": "Fm-3m", "property": "orbital make-up of the electronic states", "method": {"name": "r²SCAN, with Löwdin's projections of the states", "program": "our DFT code", "known_error": "In our tests on 61 crystals, our DFT code and VASP agreed within 0.05 eV on a centre and 1 point on a share nine times in ten, but another choice of orbitals often changes a share by 10 to 60% of itself, and typically moves a centre by 0.1 eV, or by 0.3 for an early metal's d and 0.7 for a metal's p."}, "notes": ["Our DFT code projects the states on free atoms' orbitals, made orthogonal by Löwdin's method, and our own script averages over energy, so counts and shares are approximate.", "A shell's centre is the mean energy of the middle 80% of its filled states, over all its element's atoms, and its marks are the means around their 10% and 90% points. Its count includes its share of the bonds, so a formally empty shell has one too.", "Energies are from the Fermi level, and states are counted down to −12 eV, or −17 for Y 4d. A shell may have gaps between its marks, so its centre is a mean and needn't be a level. Weight in a distant band can pull a mark far out, and the centre too.", "Densities of states are of both spins, and are converged to about 5%, except beside narrow peaks and in dips. Those at the Fermi level are averaged over about 0.1 eV, so beside a steep edge they take in its tail.", "The rest of the states lies in shells that aren't named, such as most elements' outer s, or in no orbital, as between the atoms. Most metals' empty p shells aren't projected on, so their neighbours' counts and shares take in part of that weight.", "The d shell of Y is wide enough to take in part of the neighbours' states, so its weight in the filled states and at the Fermi level can be too high.", "These states are calculated without spin–orbit coupling, which would split Ir 5d."], "caution": "The crystal's structure or ground state is in some doubt; see the notes after the results.", "values": {"filled_shells": {"Y 4d": {"electrons_per_atom": 2.2, "centre_eV": -2.61, "lower_mark_eV": -4.2, "upper_mark_eV": -0.8}, "Ni 3d": {"electrons_per_atom": 8.9, "centre_eV": -1.62, "lower_mark_eV": -2.5, "upper_mark_eV": -1.0}, "Ir 5d": {"electrons_per_atom": 8.1, "centre_eV": -2.74, "lower_mark_eV": -3.6, "upper_mark_eV": -1.5}}, "states_at_the_fermi_level_per_eV_per_atom": 0.53, "mean_states_per_eV_per_atom_in_ranges_from_the_fermi_level": {"−1.5 to 0 eV": 0.81, "−0.3 to 0 eV": 0.51, "0 to 0.3 eV": 0.61, "0 to 1.5 eV": 0.63}, "shares_at_the_fermi_level_percent": {"Y 4d": 37, "Ni 3d": 23, "Ir 5d": 17, "the rest": 23}, "states_at_the_fermi_level_per_eV_per_atom_of_its_element": {"Y 4d": 0.39, "Ni 3d": 0.5, "Ir 5d": 0.36}}, "structure": {"cell": {"a": 6.792}, "sites": [["Y", "8c", 0.25, 0.25, 0.25], ["Ni", "4a", 0, 0, 0], ["Ir", "4b", 0.5, 0.5, 0.5]], "relaxed_in": "r²SCAN", "starting_structure": "a calculated one from the Materials Project"}, "ground_state": {"method": "r²SCAN", "program": "our DFT code", "energy_above_hull_meV_per_atom": 39, "magnetic_order": "none"}, "notes_on_the_results": {"notes": ["Within 1.5 eV of the Fermi level the density of states, per eV and atom and averaged over about 0.1 eV, is highest (3.46) at the lower end of that range. Within 1.5 eV of the Fermi level it is lowest (0.35) at −0.45 eV.", "The remaining notes are on the crystal's structure and ground state.", "Another structure of this formula, one from OQMD in space group P2_1/m, lies 33 meV per atom below the crystal."]}, "run_times": {"this_property": ["Our DFT code, r²SCAN single point with density of states (4 atoms, 9×9×9 k-mesh, 17×17×17 k-mesh for the density of states): 25 s on 4 vCPUs (Intel Xeon)."]}}